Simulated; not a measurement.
{"material": "Al0.75Sc0.25N with Zn on 4.17% of the cation sites and Zr on 4.17% of the cation sites, stress-free", "series": ["Wurtzites with 2 Zn on cation sites and 2 Zr on cation sites, in a cell of 48 formula units, stress-free: the host changes", "Al0.75Sc0.25N with 2 X on cation sites and 2 Zr on cation sites, in a cell of 48 formula units, stress-free: the element X changes", "Al0.75Sc0.25N with 2 Zn on cation sites and 2 X on cation sites, in a cell of 48 formula units, stress-free: the element X changes", "Al0.75Sc0.25N with n Zn on cation sites and n Zr on cation sites, in a cell of 48 formula units, stress-free: the number n changes"], "method": "Plane-wave PAW DFT in our DFT code, with static nuclei, in a neutral periodic cell of 48 formula units, Al32Sc12Zr2Zn2N48. Structures were searched with the learned potential PET-MAD, which also proposed the steps, and relaxed on r²SCAN+rVV10's forces at the k-point (¼, ¼, ¼). Values in r²SCAN, PBEsol and LDA are each relaxed again in that functional, on its own lattice, and HSE06's are single points on the r²SCAN+rVV10 structures. Energies, gaps and charges are taken on four k-points that include Γ, after a search for lower electronic states, which also tries spin in the main method, and in the others if the gap is narrow. A gap is between the last filled and the first empty level there, a defect's included. The smooth cutoff is centred at 570 eV, or 510 eV in HSE06. The cell's size and c/a are free, and it keeps its hexagonal shape. The cations are in one fixed quasi-random arrangement. Coordinations are Hoppe's effective ones, with their weighted bond lengths. The dopants' and vacancies' sites aren't searched again in the reversed state, so it can differ in energy. Uniform reversal is a climbing elastic band on which the columns of atoms along c are held in step. The atoms are otherwise free. A barrier is its top over the starting state. That top wasn't tested for a second unstable direction, so a lower way may lie beside it. The polarisation is half the charge that a reversal moves along c, by Berry phases. Those phases, and the images' and the reversed state's energies, are at (¼, ¼, ¼). The steepest slope is the field along c at which the band's own path would run downhill throughout. Nothing is relaxed in a field, so it only estimates the intrinsic coercive field. Real films switch by nuclei and moving walls, at lower fields. The free path holds no atoms, and its barrier depends on the cell's size. It was searched with PET-MAD, on which its way between the saddles rests. The other methods have only the saddle that is highest in the main one.", "known_errors": ["The checks against measurements give mean differences, for r²SCAN+rVV10 unless another method is named. Our marks were set beforehand. A value's is in brackets, and changes between compositions or stresses have to be within 50% of their size, with 80% going the right way.", "The polarisation, against the remanent one of AlScN, AlBN, AlYN, AlGdN, GaScN and ZnMgO films: 7% off on 15 values (mark 10%); the changes are 37% off; 6 of 6 go the right way. This met our marks.", "The steepest slope of a uniform reversal's energy against its polarisation, in stress-free cells, against alloy films' coercive fields: 4.0 times as large on 9 values (mark 50%). This missed our marks. In clamped AlScN it's 6 times. Films switch by nuclei and moving walls.", "That slope's relative changes, against those of coercive fields: the changes are 39% off; 12 of 14 go the right way. This met our marks.", "Barriers have no measured values. Other dopants weren't checked, nor the effects of vacancies.", "VASP's r²SCAN+rVV10 differs by 1% on 6 barriers (of 228 meV per formula unit on average).", "In undoped crystals, on 24 barriers (of 409 meV per formula unit on average), the differences from the RPA are 3% for r²SCAN+rVV10, 4% for r²SCAN, 8% for PBEsol, 4% for LDA and 2% for HSE06.", "The free path is searched twice, the second time harder, and the lower sound one is kept. ", "Our DFT code warns that the Berry phases' mesh is coarse, but 2×2×4 k-points changed 7 polarisations by 0.2% at most.", "Another quasi-random arrangement of the dopants changed 12 uniform barriers by 4% on average, and 19 meV per formula unit at most."], "starting_state": {"r²SCAN+rVV10": {"a_A": 3.25, "c_A": 5.014, "c_over_a": 1.543, "mean_u": 0.3925, "least_and_most_buckling_of_a_column_A": [0.33, 0.63], "volume_per_cation_site_A3": 22.94, "by_element": {"Al": {"coordination": 4.0, "bond_A": 1.903, "bader_charge_e": 2.49}, "Zr": {"coordination": 4.0, "bond_A": 2.056, "bader_charge_e": 2.28}, "Sc": {"coordination": 4.0, "bond_A": 2.078, "bader_charge_e": 1.89}, "Zn": {"coordination": 3.9, "bond_A": 2.044, "bader_charge_e": 1.07}, "N": {"coordination": 3.8, "bond_A": 1.942, "bader_charge_e": -2.27}}}, "gap_eV": {"r²SCAN+rVV10": 3.08, "HSE06": 3.92}}, "uniform_reversal": {"by the layered hexagonal structure": {"motion": "Each buckled layer flattens, and buckles the other way.", "barrier_meV_per_formula_unit": {"r²SCAN+rVV10": 101.1, "r²SCAN": 110.3, "PBEsol": 70.1, "LDA": 64.9, "HSE06": 97.9}, "polarisation_uC_per_cm2": {"r²SCAN+rVV10": 112.8, "r²SCAN": 113.4, "PBEsol": 111.2, "LDA": 111.8}, "steepest_slope_as_a_field_there_and_back_MV_per_cm": {"r²SCAN+rVV10": [14.0, 13.4], "r²SCAN": [15.2, 14.6], "PBEsol": [10.3, 10.0], "LDA": [9.8, 9.5]}, "reversed_state's_energy_meV_per_formula_unit": {"r²SCAN+rVV10": 11.0, "r²SCAN": 10.8, "PBEsol": 9.2, "LDA": 9.7}, "r²SCAN+rVV10": {"anions'_mean_travel_against_the_cations_A": 1.074, "effective_charge_of_an_anion_over_that_travel_e": -3.01, "images": {"charge_switched_uC_per_cm2": [0.0, 7.5, 18.6, 34.5, 56.8, 86.5, 116.7, 145.0, 172.6, 193.1, 207.8, 217.9, 225.6], "energy_meV_per_formula_unit": [0.0, 6.9, 27.7, 58.0, 86.1, 96.7, 96.6, 100.7, 89.6, 63.2, 36.0, 17.9, 11.0], "largest_force_left_eV_per_A": 0.03}}, "top": {"r²SCAN+rVV10": {"a_A": 3.399, "c_A": 4.385, "c_over_a": 1.29, "mean_u": 0.5278, "least_and_most_buckling_of_a_column_A": [-0.14, -0.07], "volume_per_cation_site_A3": 21.93, "by_element": {"Al": {"coordination": 4.2, "bond_A": 1.949, "bader_charge_e": 2.51}, "Zr": {"coordination": 4.7, "bond_A": 2.088, "bader_charge_e": 2.31}, "Sc": {"coordination": 4.7, "bond_A": 2.107, "bader_charge_e": 1.89}, "Zn": {"coordination": 4.2, "bond_A": 2.082, "bader_charge_e": 1.1}, "N": {"coordination": 4.2, "bond_A": 1.99, "bader_charge_e": -2.29}}}, "gap_eV": {"r²SCAN+rVV10": 2.17, "HSE06": 2.98}}}}, "lowest_free_path_found": {"search": "PET-MAD relaxed 10 paths, towards 1 reversed state. The one that was kept, by its r²SCAN+rVV10 top, began as the route by the layered hexagonal structure, taken by single columns. It has 17 high summits in PET-MAD, of which r²SCAN+rVV10 refined 1.", "barrier_meV_per_formula_unit": {"r²SCAN+rVV10": 68.6, "r²SCAN": 65.9, "PBEsol": 63.7, "LDA": 65.5, "HSE06": 64.2}, "r²SCAN+rVV10": {"barrier_eV_per_cell": 3.29, "barrier_over_the_lowest_uniform_one": 0.68, "columns_at_the_top": {"under a fifth of the way": 6, "on their way": 1, "over four fifths of the way": 17}}, "top": {"r²SCAN+rVV10": {"a_A": 3.271, "c_A": 5.015, "c_over_a": 1.533, "mean_u": 0.5516, "least_and_most_buckling_of_a_column_A": [-0.63, 0.59], "volume_per_cation_site_A3": 23.24, "by_element": {"Al": {"coordination": 3.9, "bond_A": 1.9, "bader_charge_e": 2.49}, "Zr": {"coordination": 3.9, "bond_A": 2.052, "bader_charge_e": 2.29}, "Sc": {"coordination": 4.0, "bond_A": 2.078, "bader_charge_e": 1.89}, "Zn": {"coordination": 3.8, "bond_A": 2.036, "bader_charge_e": 1.08}, "N": {"coordination": 3.7, "bond_A": 1.94, "bader_charge_e": -2.27}}}, "gap_eV": {"r²SCAN+rVV10": 3.05, "HSE06": 3.88}}}, "changes": {"from": "AlN with Sc on 25% of the cation sites, stress-free", "the barrier to uniform reversal by the layered hexagonal structure, in meV per formula unit": {"r²SCAN+rVV10": -16.3, "r²SCAN": -16.5, "PBEsol": -15.3, "LDA": -14.9, "HSE06": -17.4, "methods_agree_on_the_sign": "yes"}, "the barrier on the lowest free path found, in meV per formula unit": {"r²SCAN+rVV10": -6.6, "r²SCAN": -7.3, "PBEsol": -7.7, "LDA": -7.9, "HSE06": -8.1, "methods_agree_on_the_sign": "yes"}, "the polarisation that reverses by the layered hexagonal structure, in μC/cm²": {"r²SCAN+rVV10": -4.1, "r²SCAN": -3.9, "PBEsol": -4.4, "LDA": -4.8, "methods_agree_on_the_sign": "yes"}}, "r²SCAN+rVV10_structure_at_the_top_by_the_layered_hexagonal_structure": {"cell_A": [[10.196, 0.0, 0.0], [0.0, 11.773, 0.0], [0.0, 0.0, 8.77]], "fractional_positions": {"Al": "0.9966 0.0014 0.9653; 0.1575 0.2459 0.9802; 0.9974 0.1607 0.2192; 0.1664 0.4124 0.2096; 0.9964 0.9997 0.4651; 0.1593 0.2488 0.4529; 0.9955 0.1580 0.7122; 0.9971 0.5026 0.9882; 0.1593 0.9217 0.2197; 0.9986 0.5046 0.4429; 0.1577 0.7519 0.4595; 0.9942 0.6742 0.7154; 0.1582 0.9169 0.7106; 0.3310 0.1694 0.2152; 0.4996 0.4130 0.2122; 0.5047 0.2491 0.4613; 0.3353 0.5003 0.9701; 0.5062 0.7500 0.9595; 0.5031 0.9193 0.2190; 0.5070 0.7547 0.4693; 0.5065 0.9180 0.7110; 0.8395 0.2418 0.9681; 0.6712 0.1610 0.2258; 0.6719 0.9973 0.4611; 0.8359 0.2432 0.4636; 0.6710 0.1579 0.7065; 0.8345 0.7525 0.9615; 0.8393 0.9180 0.2222; 0.6664 0.5030 0.4637; 0.8375 0.7526 0.4666; 0.6734 0.6780 0.7100; 0.8356 0.9178 0.7075", "Zr": "0.1563 0.4150 0.7255; 0.8321 0.4168 0.7214", "Sc": "0.1548 0.7515 0.9746; 0.3293 0.9963 0.9703; 0.5075 0.2479 0.9772; 0.3322 0.9978 0.4653; 0.3309 0.1673 0.7181; 0.5087 0.4171 0.7253; 0.3365 0.6706 0.2186; 0.3343 0.4954 0.4625; 0.3330 0.6771 0.7160; 0.6746 0.9946 0.9716; 0.8283 0.4092 0.2159; 0.6708 0.6714 0.2171", "Zn": "0.9973 0.6730 0.2124; 0.6675 0.5089 0.9697", "N": "0.9989 0.0023 0.2347; 0.1607 0.2480 0.2246; 0.0016 0.1637 0.4785; 0.1503 0.4102 0.4762; 0.9973 0.9995 0.7270; 0.1477 0.2421 0.7397; 0.9976 0.1627 0.9843; 0.1642 0.4163 0.9835; 0.0092 0.4975 0.2225; 0.1653 0.7624 0.2329; 0.9993 0.6632 0.4900; 0.1523 0.9139 0.4781; 0.9951 0.5141 0.7395; 0.1530 0.7586 0.7269; 0.9831 0.6604 0.9665; 0.1515 0.9243 0.9844; 0.3325 0.0032 0.2286; 0.5025 0.2459 0.2342; 0.3294 0.1809 0.4736; 0.5111 0.4099 0.4802; 0.3320 0.9885 0.7254; 0.5158 0.2402 0.7287; 0.3218 0.1739 0.9866; 0.4957 0.4220 0.9837; 0.3314 0.4856 0.2256; 0.5022 0.7633 0.2381; 0.3332 0.6763 0.4777; 0.5127 0.9163 0.4791; 0.3306 0.4989 0.7352; 0.5135 0.7592 0.7230; 0.3441 0.6636 0.9770; 0.5007 0.9067 0.9833; 0.6696 0.9981 0.2347; 0.8355 0.2349 0.2392; 0.6684 0.1629 0.4738; 0.8379 0.4145 0.4759; 0.6708 0.9981 0.7235; 0.8331 0.2345 0.7243; 0.6835 0.1672 0.9902; 0.8452 0.4043 0.9771; 0.6541 0.4946 0.2435; 0.8376 0.7625 0.2397; 0.6700 0.6691 0.4830; 0.8353 0.9198 0.4787; 0.6725 0.5176 0.7164; 0.8345 0.7580 0.7202; 0.6707 0.6798 0.9717; 0.8484 0.9105 0.9825"}}, "run_times": ["one route's r²SCAN+rVV10 relaxations and elastic bands in our DFT code, with starts and steps from PET-MAD (96 atoms): 756 s on 8 vCPUs (Intel Xeon 6975P-C).", "a search for paths with PET-MAD, and its r²SCAN+rVV10 saddles in our DFT code, 2 runs (96 atoms): 2,498 to 6,825 s each on 16 vCPUs (AMD EPYC 9755).", "r²SCAN+rVV10 single points in our DFT code, with a search for lower electronic states and Bader charges (96 atoms): 987 s on 8 vCPUs (AMD EPYC 9755).", "the phases, bands and saddle relaxed again in r²SCAN, in our DFT code, with steps from PET-MAD (96 atoms): 639 s on 8 vCPUs (AMD EPYC 9755).", "r²SCAN single points in our DFT code, with a search for lower electronic states (96 atoms): 311 s on 8 vCPUs (AMD EPYC 9755).", "the phases, bands and saddle relaxed again in PBEsol, in our DFT code, with steps from PET-MAD (96 atoms): 471 s on 8 vCPUs (AMD EPYC 9755).", "PBEsol single points in our DFT code, with a search for lower electronic states (96 atoms): 91 s on 8 vCPUs (AMD EPYC 9755).", "the phases, bands and saddle relaxed again in LDA, in our DFT code, with steps from PET-MAD (96 atoms): 504 s on 8 vCPUs (AMD EPYC 9755).", "LDA single points in our DFT code, with a search for lower electronic states (96 atoms): 81 s on 8 vCPUs (AMD EPYC 9755).", "HSE06 single points in our DFT code, with a search for lower electronic states (96 atoms): 40 s on one H100.", "r²SCAN+rVV10 single points in our DFT code, with a search for lower electronic states and Berry phases (96 atoms): 638 s on 8 vCPUs (AMD EPYC 9755).", "r²SCAN single points in our DFT code, with a search for lower electronic states and Berry phases (96 atoms): 427 s on 8 vCPUs (AMD EPYC 9755).", "PBEsol single points in our DFT code, with a search for lower electronic states and Berry phases (96 atoms): 125 s on 8 vCPUs (AMD EPYC 9755).", "LDA single points in our DFT code, with a search for lower electronic states and Berry phases (96 atoms): 113 s on 8 vCPUs (AMD EPYC 9755)."]}